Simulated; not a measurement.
{"formula": "Ag2As3", "space_group": "C2/m", "property": "elastic stiffness", "method": {"name": "r²SCAN, from the stresses under strains of about 1% with the atoms relaxed, at 0 K", "program": "dft", "known_error": "In our tests of r²SCAN on semiconductors and insulators without moments, the bulk modulus was typically 6% from the measured one (167 crystals), and the shear modulus 4%, mostly too high (57). The strained cells have tetrahedra with Blöchl's correction."}, "notes": ["The constants are the independent ones, in Voigt's notation, with x along a and y in the plane of a and b.", "The first three moduli are a polycrystal's, as Hill's means of Reuss's and Voigt's bounds, and they give the sound speeds and the Debye temperature. The hydrostatic bulk modulus is a single crystal's, in the limit of zero pressure. The minimum conductivity is Cahill's estimate of what vibrations alone would carry in the same solid fully disordered, at high temperature, and isn't the crystal's.", "An elastically stable crystal can still have unstable vibrations."], "caution": "Some of these results are doubtful; see the notes after them.", "values": {"bulk_modulus_GPa": 60.8, "shear_modulus_GPa": 15.1, "young_modulus_GPa": 41.9, "poisson_ratio": 0.39, "elastically_stable": true, "elastic_constants_GPa": {"C11": 117, "C12": 38.3, "C13": 44.3, "C22": 106, "C23": 53.8, "C33": 69.7, "C44": 26.4, "C55": 23.8, "C66": 2.8, "C15": -15.9, "C25": -1.7, "C35": -3.6, "C46": 0.6}, "density_g_per_cm3": 6.36, "hydrostatic_bulk_modulus_GPa": 58.7, "bulk_modulus_bounds_GPa": [58.7, 62.8], "shear_modulus_bounds_GPa": [9.2, 21.0], "universal_anisotropy_index": 6.5, "bulk_over_shear_modulus": 4.02, "young_moduli_along_x_y_z_GPa": [80.6, 64.1, 36.4], "linear_compressibilities_along_x_y_z_per_TPa": [4.69, 3.16, 9.17], "longitudinal_sound_speed_km_per_s": 3.57, "transverse_sound_speed_km_per_s": 1.54, "mean_sound_speed_km_per_s": 1.74, "debye_temperature_K": 182, "minimum_lattice_thermal_conductivity_W_per_m_K": 0.46}, "structure": {"cell": {"a": 6.261, "b": 15.737, "c": 5.025, "beta": 111.74}, "sites": [["Ag", "4e", 0.25, 0.25, 0], ["Ag", "4h", 0, 0.0974, 0.5], ["As", "4i", 0.3016, 0, 0.9992], ["As", "8j", 0.187, 0.3772, 0.6903]], "relaxed_in": "r²SCAN", "starting_structure": "a calculated one from the Alexandria database"}, "ground_state": {"method": "r²SCAN", "program": "dft", "energy_above_hull_meV_per_atom": 56, "magnetic_order": "none"}, "notes_on_the_results": {"notes": ["The crystal is so anisotropic that its polycrystal's shear modulus, and what follows from that, is only a rough guide.", "The remaining notes are on the crystal's structure and ground state.", "In r²SCAN, a gap as narrow as this crystal's is often half the real one, or less."]}, "run_times": {"this_property": ["r²SCAN relaxation in a fixed cell for the elastic constants, 9 runs (10 atoms, 1,300 k-points): from 32 s (3 steps) to 65 s (5 steps) on 16 vCPUs (AMD EPYC), summing to 7.3 min.", "r²SCAN single point for the elastic constants (10 atoms, 1,300 k-points): 29 s on 16 vCPUs (AMD EPYC).", "Together these used 2.1 vCPU-hours."]}}